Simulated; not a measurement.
{"formula": "C10H8N6", "space_group": "P2_1/c", "property": "Bader charges", "method": {"name": "r²SCAN+rVV10, with Bader's analysis of the density", "program": "our DFT code", "known_error": "In our tests on over 100 crystals, our DFT code's and VASP's mean charges of an element differed by 0.01 e in the median, and by about 0.3 e at most, in perchlorates, where our DFT code's match a calculation with all the electrons."}, "notes": ["Sites are numbered by element in the order of the structure's list, and are given only where an element's atoms differ by 0.05 e or more.", "A Bader charge is not an oxidation state: in a salt it's usually smaller, and in an alloy it also counts how the atoms share the space.", "Our own script averages the atoms' charges, and gives any maximum of the density on a bond between two like atoms of a non-metal or metalloid to those atoms.", "The remaining notes are on the crystal's structure and ground state.", "In a crystal of molecules, the gap in r²SCAN+rVV10 was typically 35 to 45% narrower than by G₀W₀ in our tests."], "values": {"mean_charges_e": {"C": 0.66, "H": 0.13, "N": -1.28}, "charges_of_unlike_sites_e": {"C1": 1.05, "C2": 0.35, "C3": 0.45, "C4": 0.46, "C5": 1.01, "H1": 0.13, "H2": 0.1, "H3": 0.15, "H4": 0.16, "N1": -1.29, "N2": -1.23, "N3": -1.32}, "mean_basin_volumes_Å3": {"C": 9.2, "H": 5.5, "N": 15.5}}, "structure": {"cell": {"a": 6.979, "b": 5.158, "c": 12.932, "beta": 100.56}, "sites": [["C", "4e", 0.0095, 0.1017, 0.4631], ["C", "4e", 0.0732, 0.5839, 0.6526], ["C", "4e", 0.1241, 0.1223, 0.8653], ["C", "4e", 0.3498, 0.7217, 0.0815], ["C", "4e", 0.4377, 0.0138, 0.6313], ["H", "4e", 0.1679, 0.0479, 0.2026], ["H", "4e", 0.2314, 0.0181, 0.831], ["H", "4e", 0.3654, 0.7211, -0.0008], ["H", "4e", 0.4256, 0.6101, 0.6209], ["N", "4e", 0.1456, 0.7409, 0.0898], ["N", "4e", 0.1748, 0.1828, 0.437], ["N", "4e", 0.506, 0.2, 0.6714]], "relaxed_in": "r²SCAN+rVV10", "starting_structure": "a measured one from the Crystallography Open Database"}, "ground_state": {"method": "r²SCAN+rVV10", "program": "our DFT code", "energy_above_hull_meV_per_atom": 273, "magnetic_order": "none"}, "notes_on_the_results": {"notes": ["The remaining notes are on the crystal's structure and ground state.", "Its volume ends 7% smaller than in the measured structure from which it began. The calculation leaves out thermal and zero-point expansion."]}, "run_times": {"this_property": ["Our DFT code, r²SCAN+rVV10 single point with Bader charges (48 atoms, 105 k-points): 30 s on 16 vCPUs (Intel Xeon)."]}}